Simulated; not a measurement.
{"formula": "C12H16K2N12O16Zn", "space_group": "C2/m", "property": "Bader charges", "method": {"name": "r²SCAN+rVV10, with Bader's analysis of the density", "program": "our DFT code", "known_error": "In our tests on over 100 crystals, our DFT code's and VASP's mean charges of an element differed by 0.01 e in the median, and by about 0.3 e at most, in perchlorates, where our DFT code's match a calculation with all the electrons."}, "notes": ["Sites are numbered by element in the order of the structure's list, and are given only where an element's atoms differ by 0.05 e or more.", "A Bader charge is not an oxidation state: in a salt it's usually smaller, and in an alloy it also counts how the atoms share the space.", "Our own script averages the atoms' charges, and gives any maximum of the density on a bond between two like atoms of a non-metal or metalloid to those atoms.", "The remaining notes are on the crystal's structure and ground state.", "The gap in r²SCAN+rVV10 is typically 20 to 30% too narrow, by our tests."], "values": {"mean_charges_e": {"K": 0.91, "Zn": 1.4, "C": 1.97, "O": -1.26, "N": -1.34, "H": 0.58}, "charges_of_unlike_sites_e": {"C1": 2.03, "C2": 2.02, "C3": 1.94, "C4": 1.93, "N1": -1.3, "N2": -1.33, "N3": -1.35, "N4": -1.35, "H1": 0.62, "H2": 0.53, "H3": 0.54, "H4": 0.64}, "mean_basin_volumes_Å3": {"K": 19.6, "Zn": 9.2, "C": 3.8, "O": 16.7, "N": 12.5, "H": 1.9}}, "structure": {"cell": {"a": 11.671, "b": 15.881, "c": 6.767, "beta": 117.34}, "sites": [["K", "4i", 0.3541, 0, 0.1302], ["Zn", "2a", 0, 0, 0], ["C", "4g", 0, 0.3153, 0], ["C", "4h", 0, 0.3179, 0.5], ["C", "8j", 0.1021, 0.1841, 0.5092], ["C", "8j", 0.1042, 0.1808, 0.0151], ["O", "4g", 0, 0.3924, 0], ["O", "4h", 0, 0.3949, 0.5], ["O", "4i", 0.0921, 0, 0.7892], ["O", "4i", 0.1777, 0, 0.2976], ["O", "8j", 0.1983, 0.1474, 0.516], ["O", "8j", 0.2026, 0.1459, 0.0296], ["N", "4g", 0, 0.1376, 0], ["N", "4h", 0, 0.1413, 0.5], ["N", "8j", 0.1011, 0.2709, 0.5109], ["N", "8j", 0.1011, 0.2681, 0.0128], ["H", "8j", 0.0625, 0.0493, 0.6906], ["H", "8j", 0.1787, 0.2996, 0.0134], ["H", "8j", 0.1783, 0.3027, 0.5101], ["H", "8j", 0.1865, 0.0498, 0.3898]], "relaxed_in": "r²SCAN+rVV10", "starting_structure": "a measured one from the Crystallography Open Database"}, "ground_state": {"method": "r²SCAN+rVV10", "program": "our DFT code", "energy_above_hull_meV_per_atom": 0, "magnetic_order": "none"}, "notes_on_the_results": {"notes": ["The basins leave out 3% of the cell, where the density is under 0.001 electrons per bohr³."]}, "run_times": {"this_property": ["Our DFT code, r²SCAN+rVV10 single point with Bader charges (59 atoms, 80 k-points): 36 s on 16 vCPUs (AMD EPYC)."]}}